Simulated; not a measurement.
{"formula": "Cd4ZnO5", "space_group": "I4", "property": "lattice thermal conductivity", "of": {"temperature_K": 300}, "method": {"name": "the phonons' Boltzmann equation with three-phonon, four-phonon and isotope scattering, and wave-like tunnelling between branches, on forces from r²SCAN", "program": "The DFT code, phono3py 4.13 and FourPhonon 1.3, with our own scripts for the force constants", "known_error": "In our tests near 300 K, some in PBEsol, crystals that were too anharmonic for this method or had imaginary modes came out at 0.3 to 4 times the measured value."}, "notes": ["Cd and Zn are ordered here on sites with like surroundings, over which a real sample may mix them at random. The conductivity is the ordered model's. Scattering by disorder is left out, so the disordered alloy's may be several times lower, above all where it mixes unlike masses.", "An element's sites are numbered in the order in which the structure lists them.", "Wavevectors q are in the reciprocal axes of the conventional cell.", "The remaining notes are on the crystal's structure and ground state.", "The gap of an oxide of Zn, Cd, In or tetravalent Sn in r²SCAN is often half the real one."], "caution": "Some of these results are doubtful; see the notes after them.", "structure": {"cell": {"a": 7.285, "c": 4.677}, "sites": [["Cd", "8c", 0.0985, 0.2977, 0], ["Zn", "2a", 0, 0, 0.4823], ["O", "2a", 0, 0, 0.0239], ["O", "8c", 0.0885, 0.2823, 0.5037]], "relaxed_in": "r²SCAN", "starting_structure": "a calculated one from the Alexandria database"}, "values": {"conductivity_W_per_m_K": null}, "ground_state": {"method": "r²SCAN", "program": "dft", "energy_above_hull_meV_per_atom": 51, "magnetic_order": "none"}, "notes_on_the_results": {"notes": ["The conductivity isn't settled, since at 300 K the calculated widths of its phonons are on average 13.0% of their frequencies, and we trust this perturbation theory only up to 8%. The fitted force constants give no imaginary phonon.", "The solution itself came to 2.32 W/(m K), as a mean over directions. That and the figures below may be far off, and count as no values. In our tests, crystals that were too anharmonic mostly came out at 0.4 to 0.9 times their measured conductivities, but CuI at 4 times. The force constants were fitted to the forces in 142 randomly displaced supercells, without the long-range forces of Born charges, for which the crystal's gap in r²SCAN is too narrow.", "By direction, the solution came to 2.47 W/(m K) in the plane of a and b, and 2.02 along c.", "The heat capacity is 2.95 MJ/(m³ K). In displacements as large as classical thermal motion's, the cubic forces are 20% of the harmonic ones. The strongest bonds set that figure, which says little of a loosely held atom. Over all the modes, most of which carry little heat, the phonons' widths are on average 13.0% of their frequencies. Four-phonon collisions make 18% of the scattering of those that carry the heat.", "Half of the heat is carried by phonons below 50 cm⁻¹, and nine tenths below 165, in a spectrum that reaches 493. Half is carried by free paths of over 14 nm, in modes that hold 0.61% of the heat capacity. Half is carried by phonons that are faster than 2.5 km/s, and half by those that live longer than 4.5 ps. These medians follow whichever modes still carry the heat, so more scattering can raise them.", "By frequency, in steps of 50 cm⁻¹ from zero, the shares of the heat are 50, 30, 9, 3, 0, 2 and 3%, with 3% above 350. By branch, counted from the lowest at each wavevector, the first 6 carry 15, 43, 20, 2, 1 and 1%, and the other 24 together 18%.", "These are the 8 modes with the largest shares of the heat on this mesh of 882 wavevectors, each with its number of equivalent wavevectors, its frequency, speed and lifetime, and their joint share: branch 2 at q = (0, 0, 1/9), ×2, 22 cm⁻¹, 2.5 km/s, 100 ps, 6.2%; branch 2 at q = (1/7, 0, 0), ×4, 17 cm⁻¹, 2.6 km/s, 56 ps, 5.5%; branch 3 at q = (1/7, 0, 0), ×4, 35 cm⁻¹, 5.2 km/s, 13 ps, 5.3%; branch 2 at q = (1/7, 0, 1/9), ×8, 26 cm⁻¹, 2.5 km/s, 17 ps, 3.3%; branch 1 at q = (1/7, 0, 0), ×4, 16 cm⁻¹, 2.6 km/s, 30 ps, 3.0%; branch 3 at q = (1/7, 1/7, 0), ×4, 49 cm⁻¹, 5.1 km/s, 8.1 ps, 2.9%; branch 3 at q = (1/7, 0, 1/9), ×8, 50 cm⁻¹, 4.8 km/s, 3.7 ps, 2.6%; branch 2 at q = (1/7, 1/7, 1/9), ×8, 32 cm⁻¹, 2.5 km/s, 11 ps, 1.8%. The modes nearest Γ also stand for the longer waves that the mesh misses, so their shares, and those of the lowest frequencies, depend on the mesh. The four-phonon rates are sampled at random, so the lifetime and share of a mode that is scattered mostly that way can be far off.", "It would be 23% higher without four-phonon scattering, the same with one isotope of each element, and the same by relaxation times, which treat every collision as resisting the flow. Tunnelling between modes gives 28% of it, or 0.64 W/(m K), which is left out of the shares of the heat above. Our own correction for the longest sound waves, which phono3py's mesh samples poorly, gives 10% of the conductivity. In grains of 100 nm, whose walls scatter every phonon, it is 1.93 W/(m K), or 83% as much. That includes 0.65 W/(m K) of tunnelling, which was calculated again with the walls' scattering added to the modes' widths. Of the heat in those grains, tunnelling aside, half is carried below 63 cm⁻¹ and nine tenths below 245, and the lowest three branches carry 73%. With tunnelling, the conductivity within such a grain is 2.06 W/(m K) along a, 2.06 along b and 1.66 along c. Tunnelling isn't calculated again for the mean values without four-phonon scattering and with one isotope of each element, but is held at 0.64 W/(m K).", "By the fitted force constants, the lowest optical mode at Γ is 116 cm⁻¹, moving the atoms mostly perpendicular to c, with 98% of its kinetic energy on Cd; and the lowest mode of the waves that double the cell, at q = (1/2, 0, 1/2), is 53 cm⁻¹, with 51% of its kinetic energy on Zn, 31% on O (22% on O1) and 18% on Cd. A mode can be low because its atoms are heavy, so these shares needn't show which atom is held most loosely.", "At 300 K its phonons are strongly damped. Heat then also shifts their frequencies, which is left out, and can change the value by a third or more.", "A separate calculation of its harmonic spectrum, by frozen waves, found no imaginary mode at its own wavevectors."]}, "run_times": {"this_property": ["Drawing of randomly displaced supercells: 2 s on 4 vCPUs (AMD EPYC).", "r²SCAN single point, 146 runs: from 13 s (30 atoms, 48 k-points) to 53 s (50 atoms, 4×4×4 k-mesh) on 16 vCPUs (AMD EPYC), summing to 60 min.", "phono3py and FourPhonon, phonon Boltzmann transport with three-phonon scattering and randomly sampled four-phonon processes, after a fit of force constants to given forces (10 atoms, 882 three-phonon q-points): 2.5 min on 16 vCPUs (AMD EPYC).", "Together these used 17 vCPU-hours."]}}